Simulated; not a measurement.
{"formula": "CaMnO3", "space_group": "Imma", "property": "electric field gradients and quadrupole couplings", "method": {"name": "r²SCAN+U (U = 1.7 eV on Mn)", "program": "dft", "known_error": "In our tests on 74 crystals, none a known magnet or with a U, 83 quadrupole couplings lay typically 10% from the measured ones, but small ones can be far off, and in four salts with nearly degenerate d orbitals Fe's Mössbauer splittings were mostly 1.6 to 3 times too large."}, "notes": ["The gradients are for atoms at rest. Vzz is the tensor's principal value of largest size. A coupling is the size of eQVzz/h, for the isotope's tabulated quadrupole moment Q (Stone, IAEA, INDC(NDS)-0833, 2021). A site's number counts its element's sites in the structure's order.", "The gradients are those of the magnetic state, whose order, uneven filling of the orbitals or slight distortion can give a site a gradient or an asymmetry that the structure's symmetry forbids. Where it makes a site's atoms differ, the largest is given. An NQR line leaves out the hyperfine field of that order, which would split it.", "The remaining notes are on the crystal's structure and ground state.", "In our tests on oxides, the gap in r²SCAN with a U missed measured ones by 0.5 eV on average, and was about as often too wide as too narrow.", "r²SCAN+U can choose the wrong magnetic order, or give one to a crystal that really has none."], "caution": "The crystal's structure or ground state is in some doubt; see the notes after the results.", "values": {"sites": {"Ca": {"Vzz_1e21_V_per_m2": -2.17, "asymmetry": 0.43, "isotope": "43Ca", "quadrupole_coupling_size_MHz": 2.14, "highest_NQR_line_MHz": 0.449}, "Mn": {"Vzz_1e21_V_per_m2": -0.32, "asymmetry": 0.57, "Vzz_axis": "at 22° to its shortest bond (to O)", "isotope": "55Mn", "quadrupole_coupling_size_MHz": 2.51, "highest_NQR_line_MHz": 0.714}, "O1": {"Vzz_1e21_V_per_m2": 10.8, "asymmetry": 0.02, "isotope": "17O", "quadrupole_coupling_size_MHz": 6.68, "highest_NQR_line_MHz": 2.0}, "O2": {"Vzz_1e21_V_per_m2": 11.2, "asymmetry": 0.09, "isotope": "17O", "quadrupole_coupling_size_MHz": 6.91, "highest_NQR_line_MHz": 2.07}}}, "structure": {"cell": {"a": 5.251, "b": 7.394, "c": 5.31}, "sites": [["Ca", "4e", 0, 0.25, 0.4921], ["Mn", "4a", 0, 0, 0], ["O", "4e", 0, 0.25, 0.9245], ["O", "8g", 0.25, 0.0414, 0.25]], "relaxed_in": "r²SCAN+U (U = 1.7 eV on Mn)", "starting_structure": "a calculated one from the Open Quantum Materials Database"}, "ground_state": {"method": "r²SCAN+U", "program": "dft", "energy_above_hull_meV_per_atom": 22, "magnetic_order": "antiferromagnetic"}, "notes_on_the_results": {"notes": ["By Löwdin's projections, Mn's d orbitals hold 4.98 electrons, and dxy + dx²−y² − (dxz + dyz)/2 − dz² is 0.00, with z along the axis of Vzz. These counts move charge from anions to cations, so they compare only between sites with like neighbours, and to about 0.03 electron. A positive imbalance makes Vzz more positive, but uneven p orbitals, which aren't counted, often outweigh it.", "The remaining notes are on the crystal's structure and ground state.", "The crystal's relaxation began in space group C2/c with 20 atoms in the primitive cell, and ended within 0.03 Å of the higher symmetry of space group Imma.", "Another structure of this formula, one from the Materials Project in space group Pnma, lies 9 meV per atom below the crystal."]}, "run_times": {"this_property": ["r²SCAN+U single point with electric field gradients (20 atoms, 192 k-points, spin-polarised): 21 s on 16 vCPUs (AMD EPYC).", "r²SCAN+U single point (20 atoms, 192 k-points, spin-polarised): 24 s on 16 vCPUs (AMD EPYC).", "Together these used 12 vCPU-minutes."]}}